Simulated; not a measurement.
{"material": "A free film of β (C2/m) Ga2O3 with (100) faces, 6 layers of cations thick, in a 2×1 cell, at its crystal's own lattice, with 2 × (HF taken up) on each face of the cell", "series": ["A free film of β (C2/m) Ga2O3 with (100) faces, 6 layers of cations thick, in a 2×1 cell, at its crystal's own lattice, with both faces ended alike. What changes is the ending.", "A free film of β (C2/m) Ga2O3 with (100) faces, 6 layers of cations thick, in a 2×1 cell, at its crystal's own lattice, with n × (HF taken up) on each face of the cell. What changes is the number n."], "method": "Plane-wave PAW DFT in VASP 6.6.1, with static nuclei and a 600 eV cutoff, on a neutral periodic film of Ga24O36F4H4 with 14 Å of vacuum and a dipole correction. It was cut from the crystal's r²SCAN+rVV10 structure (indexed on a cell of 12.246, 3.042 and 5.813 Å at 90.0°, 103.8° and 90.0°), with a face of 6.084 × 5.813 Å at 90.0°. Energies are on a 3×3 k-mesh. Levels are on a 3×4 one with Γ, which can miss a band's edge, and so are HSE06's energies, as differences from r²SCAN+rVV10's. One-shot HSE06 is HSE06's energy and levels on r²SCAN+rVV10's orbitals, without self-consistency. There is no vibrational energy, substrate or electrode. The learned potential PET-MAD, with an electrostatic term of ours, relaxed 660 arrangements of a face on 2 cuts of the crystal, with the inside held, and then 61 whole films. With its steps, r²SCAN+rVV10 relaxed 5 structures, and this is the lowest that keeps the phase. The others ended +0.10, +0.82, +0.89 and +0.96 eV from it. No larger cell was searched, and no other phase unless the film fell into it. Its cations were cut only as they can be in the face's smallest cell. Every atom was free, with no symmetry. The other functionals' values are single points on that structure and on its crystal's. By our own marks, a film keeps its phase if at most a twentieth of its middle layers' bonds break, as few are new, and as vectors they lie within 0.35 Å of the crystal's on average. A bond that moves by over 1.2 Å counts as broken.", "known_errors": ["We have no measured energy for this sort of ending.", "The crystals' ionisation energies in HSE06, one-shot or self-consistent, against 9 from photoemission on oxides and GaN: 7% off on average (our mark is 10%), and 3 are too large in size; the changes between them are 71% off (mark 50%), and 24 of 27 go the right way. This missed our marks.", "A search with twice the effort, from another seed, found a lower form, by over 0.02 J/m², in 3 of 34 films with an ending or moved ions that keep their phase. The largest gain was 0.09 J/m², or 8% of their mean surface energy.", "The records give the forms so found, but a film with no such start may have missed as much.", "With hydrogen on the faces, the levels depend on which of several nearly tied arrangements is lowest. In 33 of our first 94 watered films with several forms, those within 0.1 eV of each other differed by over 0.5 eV in the vacuum's step, and by up to 1.9 eV, or 30% of an ionisation energy.", "In PBEsol, Quantum ESPRESSO's energies for each area differ from VASP's by 1.1% on average, in 82 of our bare films.", "On average over the 11 of our bare Ga2O3 films that had both, one-shot HSE06 differs from self-consistent HSE06 by 0.3% in the energy for each area, +0.09 eV (+1.2%) in the ionisation energy and +0.02 eV (+0.5%) in the gap."], "thickness_at_the_crystal's_density_nm": 1.78, "r²SCAN+rVV10_phase": "Of the 52 bonds that its middle has as cut, it has broken 0, and it has made 0 new. As vectors they lie 0.00 Å from the crystal's. The coordination there is 4.9. So it keeps its phase.", "energies": {"about": "The film's energy over that of its crystal and the gases, for the area of its two faces, so it's their mean. The cell takes up 4 HF, as free molecules at 0 K.", "surface_energy_J_per_m2": {"r²SCAN+rVV10": -0.312, "r²SCAN": -0.428, "PBEsol": -0.464, "LDA": -0.593, "one-shot HSE06": -0.393}, "the_compound's_usual_phase": "β (C2/m)", "the_film's_energy_over_that_phase's_crystal_and_the_gases_meV_per_cation": {"r²SCAN+rVV10": -57.4, "r²SCAN": -78.7, "PBEsol": -85.3, "LDA": -109.1, "one-shot HSE06": -72.3}, "coverage": "5.65 × (HF taken up) per nm²", "energy_of_the_change_from_the_bare_film_eV": {"for": "each (HF taken up)", "r²SCAN+rVV10": -1.325, "r²SCAN": -1.215, "PBEsol": -1.163, "LDA": -1.509, "one-shot HSE06": -1.027, "methods_agree_on_the_sign": "yes"}}, "r²SCAN+rVV10_stress": {"about": "The film's stress beyond its crystal's, as the mean of its two faces. It's positive where a face would shrink, and x is along the cell's first axis.", "surface_stress_N_per_m": {"xx": -0.6, "yy": 0.74, "xy": 0.0}}, "levels_eV": {"the_top's_vacuum_over_the_bottom's": {"r²SCAN+rVV10": 0.0, "r²SCAN": 0.0, "PBEsol": 0.0, "LDA": 0.0}, "about_the_edges": "Against the vacuum beside each face. The film's own edges are its last filled and first empty levels, wherever in the film they lie. The crystal's edges are those of the bulk, placed by the mean potential at the middle layers' cations, so they leave out surface states and confinement.", "the_film's_own_edges": {"r²SCAN+rVV10": {"top": {"ionisation_energy": 8.37, "electron_affinity": 5.14}, "bottom": {"ionisation_energy": 8.37, "electron_affinity": 5.15}, "gap": 3.22}, "one-shot HSE06": {"top": {"ionisation_energy": 9.21, "electron_affinity": 4.82}, "bottom": {"ionisation_energy": 9.22, "electron_affinity": 4.82}, "gap": 4.39}}, "the_crystal's_edges": {"r²SCAN+rVV10": {"top": {"ionisation_energy": 8.32, "electron_affinity": 5.38}, "bottom": {"ionisation_energy": 8.33, "electron_affinity": 5.38}, "gap": 2.94}, "one-shot HSE06": {"top": {"ionisation_energy": 9.17, "electron_affinity": 5.05}, "bottom": {"ionisation_energy": 9.17, "electron_affinity": 5.06}, "gap": 4.12}}, "change_in_the_crystal's_ionisation_energy_from_the_bare_film_as_the_faces'_mean": {"r²SCAN+rVV10": 1.0, "one-shot HSE06": 0.99, "methods_agree_on_the_sign": "yes"}}, "r²SCAN+rVV10_structure": {"about": "Coordinations are Hoppe's effective ones, with their weighted bond lengths. An anion's charge is Bader's, with its hydrogens'. A face's anions are those down to 1.2 Å under its outer layer of cations.", "space_group_within_0.05_A": "P2_1/m", "its_cut_leaves_two_like_faces": true, "the_crystal": {"coordination": 4.9, "bond_A": 1.931, "bader_charge_e": 1.95, "anions": ["8 O on 3 cations at 1.89 Å, -1.30 e", "4 O on 4 cations at 2.01 Å, -1.31 e"]}, "layers_of_cations_from_the_top": {"coordination": [4.8, 4.9, 4.9, 4.9, 4.9, 4.8], "bond_A": [1.921, 1.928, 1.929, 1.929, 1.928, 1.921], "bader_charge_e": [1.97, 1.96, 1.96, 1.96, 1.96, 1.97]}, "spacings_between_them_A": [2.988, 2.967, 2.968, 2.967, 2.988], "their_changes_from_the_crystal's_percent": [0.4, -0.2, -0.3, -0.2, 0.4], "each_face's_anions_and_any_foreign_ones_inside": {"top": ["2 F on 1 cation at 1.85 Å, -0.76 e", "2 O on 3 cations at 1.91 Å, -1.29 e", "2 O on 4 cations at 2.00 Å, -1.31 e", "2 OH on 2 cations at 1.87 Å, -0.58 e"], "bottom": ["2 F on 1 cation at 1.85 Å, -0.76 e", "2 O on 3 cations at 1.91 Å, -1.29 e", "2 O on 4 cations at 2.00 Å, -1.31 e", "2 OH on 2 cations at 1.87 Å, -0.58 e"]}, "cell_A": [[6.084, 0.0, 0.0], [0.0, 5.813, 0.0], [0.0, 0.0, 32.2]], "fractional_positions": {"H": "0.9999 0.7001 0.7831; 0.4999 0.7002 0.7831; 0.2495 0.5417 0.2169; 0.7496 0.5418 0.2169", "O": "0.9999 0.5294 0.7762; 0.4999 0.5294 0.7762; 0.2500 0.2145 0.7177; 0.7499 0.2145 0.7177; 0.2498 0.7634 0.7121; 0.7498 0.7634 0.7121; 0.9998 0.9709 0.6565; 0.4998 0.9709 0.6565; 0.9998 0.5190 0.6531; 0.4998 0.5189 0.6531; 0.7498 0.2362 0.5934; 0.2498 0.2362 0.5934; 0.7497 0.7524 0.5909; 0.2497 0.7524 0.5909; 0.4997 0.4687 0.5310; 0.9997 0.4688 0.5310; 0.4997 0.0195 0.5284; 0.9997 0.0195 0.5284; 0.7496 0.2221 0.4716; 0.2496 0.2221 0.4716; 0.2497 0.7728 0.4689; 0.7497 0.7728 0.4689; 0.4996 0.4893 0.4091; 0.9996 0.4893 0.4091; 0.4996 0.0056 0.4066; 0.9996 0.0056 0.4066; 0.2496 0.7228 0.3469; 0.7496 0.7228 0.3469; 0.2496 0.2709 0.3435; 0.7496 0.2710 0.3435; 0.4996 0.4785 0.2879; 0.9996 0.4785 0.2879; 0.4996 0.0274 0.2823; 0.9996 0.0274 0.2823; 0.2496 0.7125 0.2238; 0.7496 0.7125 0.2238", "F": "0.4999 0.9560 0.7757; 0.9999 0.9560 0.7757; 0.2495 0.2858 0.2243; 0.7495 0.2858 0.2243", "Ga": "0.2499 0.4916 0.7432; 0.7499 0.4916 0.7432; 0.5000 0.0030 0.7188; 0.0000 0.0031 0.7188; 0.7498 0.7278 0.6508; 0.2498 0.7278 0.6508; 0.9998 0.2425 0.6256; 0.4998 0.2425 0.6256; 0.4997 0.7451 0.5586; 0.9997 0.7451 0.5586; 0.7498 0.2601 0.5335; 0.2498 0.2601 0.5335; 0.4997 0.9815 0.4665; 0.9997 0.9815 0.4665; 0.7496 0.4964 0.4414; 0.2496 0.4964 0.4413; 0.2496 0.9993 0.3744; 0.7496 0.9993 0.3744; 0.4996 0.5140 0.3492; 0.9996 0.5140 0.3492; 0.2497 0.2388 0.2812; 0.7497 0.2388 0.2812; 0.9996 0.7503 0.2568; 0.4996 0.7503 0.2568"}}, "notes_on_the_results": {"doubts": ["The bare film that its change counts from lies on another cut of the crystal, so that change includes rearranging the film from one cut to the other."]}, "run_times": ["a search of the faces with the learned potential PET-MAD, 6 runs (30 to 68 atoms): 122 to 238 s each on 16 vCPUs (AMD EPYC, Intel Xeon).", "relaxations with the learned potential PET-MAD, 2 runs (30 to 68 atoms): 31 to 34 s each on 8 vCPUs (AMD EPYC, Intel Xeon).", "a film's PBEsol single point in Quantum ESPRESSO (30 atoms): 456 s on 16 vCPUs (AMD EPYC).", "a crystal's PBEsol single point in Quantum ESPRESSO (10 atoms): 83 s on 8 vCPUs (AMD EPYC)."]}